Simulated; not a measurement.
{"formula": "SrGe2", "space_group": "P6_3mc", "property": "band gap", "method": {"name": "HSE06, without phonons or spin–orbit coupling", "program": "dft", "known_error": "In our tests HSE06 closed several narrow gaps, of up to 0.3 eV, and an optical one of 0.75 eV. A zero can also be false where the real crystal has a lower symmetry."}, "values": {"band_gap_eV": 0.0}, "structure": {"cell": {"a": 4.102, "c": 10.713}, "sites": [["Sr", "2b", "1/3", "2/3", 0], ["Ge", "2a", 0, 0, 0.2139], ["Ge", "2b", "1/3", "2/3", 0.3099]], "relaxed_in": "r²SCAN", "starting_structure": "a calculated one from the Alexandria database"}, "ground_state": {"method": "r²SCAN", "program": "dft", "energy_above_hull_meV_per_atom": 11, "band_gap_eV": 0.0, "magnetic_order": "none"}, "notes_on_the_results": {"notes": ["The valence and conduction bands overlap, by at least 0.37 eV.", "The remaining notes are on the crystal's structure and ground state.", "The crystal lies 11 meV per atom above another structure of this formula, a measured one (COD 7221212) in space group P-3m1."]}, "run_times": {"this_property": ["HSE06 single point with band energies (6 atoms, 147 k-points, bands at 6 k-points): 24 s on 16 vCPUs (AMD EPYC)."]}}